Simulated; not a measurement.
{"formula": "K2Pb2Te2S", "space_group": "C2/m", "property": "refractive index and optical absorption", "method": {"name": "r²SCAN+rVV10 by independent particles, moved to HSE06's gap, without excitons, local fields, phonons or spin–orbit coupling", "program": "dft", "known_error": "In our tests on 54 crystals with direct gaps over 1.2 eV, it missed the refractive index measured below the gap by 3% on average, while Abbe numbers were about a quarter too high, and absorption near the edge was often only half the measured."}, "notes": ["If p, d or f levels of Pb and Te form a band edge, spin–orbit coupling mixes them, which can brighten a weak or forbidden transition, though not one that parity forbids, and can shrink the spread between polarisations.", "The onsets share the error of HSE06's gap. In our tests on 56 compounds of Tl, Pb or Bi, HSE06 without spin–orbit coupling missed the measured gap by 0.5 eV on average, and was usually too wide.", "Coordinates of k are in the reciprocal axes of the conventional cell.", "The remaining notes are on the crystal's structure and ground state.", "Without spin–orbit coupling, the gap in r²SCAN+rVV10 of a compound of Pb, Bi or Po can be far wider than the real one, as it is in PbTe and Bi₂Te₃.", "With spin–orbit coupling a gap in r²SCAN+rVV10 is usually too narrow, so it needn't be nearer the real one than the gap without."], "caution": "Some of these results are doubtful; see the notes after them.", "structure": {"cell": {"a": 16.019, "b": 4.705, "c": 7.638, "beta": 116.41}, "sites": [["K", "4i", 0.4748, 0, 0.2445], ["Pb", "4i", 0.1906, 0, 0.2538], ["Te", "4i", 0.158, 0, 0.6189], ["S", "2a", 0, 0, 0]], "relaxed_in": "r²SCAN+rVV10", "starting_structure": "a calculated one from the Alexandria database"}, "values": {"refractive_index_at_long_wavelengths": 2.78, "electronic_permittivity": 7.72, "refractive_index_at_589_nm": 3.82, "refractive_index_at_589_nm_by_polarisation": {"at 19° from c": 3.03, "at 46° from a": 4.1, "along b": 4.24}, "birefringence_at_long_wavelengths": 0.4, "birefringence_at_589_nm": 1.216, "abbe_number": null, "onset_of_direct_absorption_at_1_per_μm_eV": 1.6, "onset_above_band_gap_eV": 0.38, "onset_of_direct_absorption_at_10_per_μm_eV": 2.07, "direct_absorption_at_589_nm_per_μm": 16, "efficiency_of_an_ideal_solar_cell_0.5_μm_thick_by_direct_absorption_percent": 21.6}, "ground_state": {"method": "r²SCAN+rVV10", "program": "dft", "energy_above_hull_meV_per_atom": 89, "magnetic_order": "none"}, "notes_on_the_results": {"notes": ["Every transition is moved up by 0.28 eV, which makes the least direct gap 1.54 eV, as in HSE06. The band gap in HSE06 is 1.22 eV, and without phonons nothing is absorbed between the two.", "The transition across r²SCAN+rVV10's least direct gap, at a point near k = (0.36, 0.14, −0.56), is weak: its Kane energy 2|p|²/m is 0.27 eV, as a mean over polarisations. The first transition at that point whose mean Kane energy is 1 eV or more lies 0.63 eV higher.", "Some polarisation reaches 1 per μm at 1.55 eV, and at 1.97 eV all of them do, a spread of 0.41 eV. The first polarisation lies at 9° from c and the last along b, 90° apart.", "Up to 9 eV, the mean ε₂, smoothed by 0.1 eV, has peaks of 5.7 at 2.2 eV and 15 at 4.0 eV.", "Light of 589 nm lies above the direct gap, so the index there is the real part of a complex one, which we haven't tested and which can change fast with the wavelength. The mean index doesn't rise from 656 nm to 486, where it is 3.34 and 3.20, so it has no Abbe number.", "Sunlight (AM1.5G) offers 39.0 mA/cm² above the band gap of 1.22 eV, of which a film 500 nm thick on a mirror, with no reflection at its front, absorbs 25.7 by direct transitions. With only the radiative loss of a perfect absorber with that gap, a film's efficiency would be 21.6%. With so indirect a gap a real film also absorbs with a phonon's help, as silicon does, and could be far more efficient.", "Spin–orbit coupling, which is left out, narrows the least direct gap by 0.46 eV, and may move the onsets by as much. A solar cell's efficiency could be far from this one."]}, "run_times": {"this_property": ["HSE06 single point with band energies (7 atoms, 72 k-points, bands at 7 k-points): 28 s on 16 vCPUs (Intel Xeon).", "r²SCAN+rVV10 single point with independent-particle optics (7 atoms, 64 k-points, 32-point k-mesh for the optics, 87 bands, k·p interpolation between the k-points): 73 s on 4 vCPUs (Intel Xeon).", "r²SCAN+rVV10 single point with independent-particle optics (7 atoms, 64 k-points, 1 k-point for the optics, 13 empty bands): 44 s on 4 vCPUs (Intel Xeon).", "Together these used 15 vCPU-minutes."]}}